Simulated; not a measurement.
{"formula": "YNi2B2C", "space_group": "I4/mmm", "property": "vacancy", "of": {"defect": "C vacancy", "charge": 0}, "method": {"name": "r²SCAN supercell, relaxed in a fixed cell", "program": "dft", "known_error": "In 25 pure metals the vacancy's energy was 0.3 eV from the measured one on average and up to 1.1 eV off; no alloy or metallic compound was checked, and of magnetic compounds only two oxides, whose O vacancies were 0.3 and 0.9 eV too high."}, "notes": ["It is in a supercell of 72 atoms that repeats every 10.0 Å.", "In the compound the chemical potential of C is at most its element's, and wherever it is lower, the vacancy costs less by as much."], "values": {"formation_energy_with_its_atom_put_in_its_element_eV": 0.7, "the_same_with_no_atom_moved_eV": 1.03, "element_as": "graphite (space group P6_3/mmc)", "change_of_net_moment_muB": 0.0}, "structure": {"cell": {"a": 3.519, "c": 10.404}, "sites": [["Y", "2a", 0, 0, 0], ["Ni", "4d", 0, 0.5, 0.25], ["B", "4e", 0, 0, 0.3565], ["C", "2b", 0, 0, 0.5]], "relaxed_in": "r²SCAN", "starting_structure": "a calculated one from the Materials Project"}, "ground_state": {"method": "r²SCAN", "program": "dft", "energy_above_hull_meV_per_atom": 0, "magnetic_order": "none"}, "notes_on_the_results": {"notes": ["Relaxing moves the nearest atoms: 2 B by 0.15 Å outwards on average.", "A learned potential (PET-OMat) gave DFT its first guess, and found no other low minimum by pushing the atoms around this vacancy."]}, "run_times": {"this_property": ["The learned potential PET-OMat, relaxations of a supercell with a vacancy (71 atoms, 1 defect position): 39 s on 16 vCPUs (AMD EPYC).", "r²SCAN relaxation in a fixed cell, 2 runs (3×3×3 k-mesh): 1.7 min (71 atoms, 5 steps) and 2.3 min (72 atoms, 4 steps) on 16 vCPUs.", "r²SCAN single point, 5 runs: from 29 s (6 atoms, 2,304 k-points) to 4.3 min (71 atoms, 3×3×3 k-mesh, spin-polarised) on 16 vCPUs, summing to 11 min.", "r²SCAN single point (6 atoms, 324 k-points): 6 s on 4 vCPUs (Intel Xeon).", "Together these used 4.2 vCPU-hours.", "Its runs, timed or not, include those on the perfect crystal, but not any shared ones behind its element's energy."]}}